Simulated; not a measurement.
{"formula": "LaY2Ga", "space_group": "P4/mmm", "property": "optical response and colour of a metal", "method": {"name": "r²SCAN", "program": "dft", "known_error": "In our tests on 21 metals, its reflectance near 633 nm missed the measured one by 4 percentage points in the median, but by 19 to 28 in copper, TiN and AuAl₂, and in an earlier test by 38 in VN."}, "notes": ["The spectrum is that of independent particles, without local fields or spin–orbit coupling. The free electrons' damping isn't calculated, but taken as 0.1 eV. The transitions between bands are smeared by 0.1 eV, and their lifetimes, which would smooth peaks and dips, are left out.", "A reflectance is a flat surface's at normal incidence, and the colour is that of its mirror reflection in daylight. They and ε are means over polarisations. The film is free-standing and has that mean ε, and the sunlight is AM1.5G. The sphere is far smaller than the wavelength, and a value for a range is a mean over photon energy. The dip is the lowest clear local minimum from 390 to 750 nm, and its place is only rough.", "These are the figures of the magnetic order that is given, and can change much with that order. The plasma energy and colour can be far off if the moments are false. r²SCAN misplaces the f levels of La, so the transitions from or to them are unreliable.", "The lowest plasmon is taken as the first energy at which ε₁ rises through zero with an ε₂ under 2, or under 5 if that zero is sharp. The strongest peak of energy loss can lie far higher. Over 8 eV ε₁ often grazes zero, so the plasmon can be many eV wide, and another zero could have counted. Its energy hasn't been tested against measurement.", "The remaining notes are on the crystal's structure and ground state.", "r²SCAN can give a metal moments that are too large, or that the real one lacks, and can choose the wrong order."], "structure": {"cell": {"a": 3.682, "c": 8.541}, "sites": [["La", "1a", 0, 0, 0], ["Y", "2h", 0.5, 0.5, 0.2999], ["Ga", "1b", 0, 0, 0.5]], "relaxed_in": "r²SCAN", "starting_structure": "a calculated one from the Alexandria database"}, "values": {"unscreened_plasma_energy_of_free_electrons_eV": 3.4, "least_unscreened_plasma_energy_over_polarisations_eV": 1.33, "polarisation_of_plasmon_and_onset": "across c", "lowest_plasmon_eV": 12.58, "interband_onset_eV": null, "reflectance_percent": {"450 nm": 60, "550 nm": 53, "633 nm": 56, "650 nm": 57}, "permittivity_at_633_nm": {"ε1": -1.1, "ε2": 19}, "dip_in_reflectance": {"wavelength_nm": 570, "reflectance_percent": 53}, "interband_ε2": {"0.5 eV": 27, "0.75 eV": 32, "1 eV": 37, "1.25 eV": 28, "1.5 eV": 30, "2 eV": 19, "3 eV": 12, "5 eV": 4.5}, "plasmonic_quality_−ε1/ε2_at_633_nm": 0.06, "colour_CIELAB": {"L*": 79, "a*": 1, "b*": -5, "C*": 5}, "sunlight_absorbed_by_an_opaque_piece_percent": 42, "daylight_through_a_10_nm_film_percent": 22, "width_of_hyperbolic_range_eV": 0.0, "absorption_of_a_small_sphere_in_water_um2_per_um3": {"400 to 700 nm": 16, "700 to 1350 nm": 4.5}, "mean_interband_ε2_from_800_to_2500_nm": 31}, "ground_state": {"method": "r²SCAN", "program": "dft", "energy_above_hull_meV_per_atom": 73, "magnetic_order": "antiferromagnetic"}, "notes_on_the_results": {"notes": ["The free electrons' plasma energy is 3.40 eV (4.1 across c and 1.3 along c). The plasmon is given for light polarised across c, where the crystal conducts best. That polarisation's ε₁ first rises through zero at 0.87 eV, but with an ε₂ of 33 that is too damped to count as a plasmon. The lowest zero that is sharp, or has little loss, is the plasmon at 12.58 eV.", "Up to 8 eV, the mean ε₂ of the transitions between bands has a local peak of 37 at 0.9 eV. For light polarised across c, the ε₂ of the transitions between bands is already over 1 at 0.3 eV, the lowest energy that is looked at, so no onset is given. A clear window, in which it stays under 1 just above the plasmon, is looked for only where the plasmon lies under 5 eV.", "At 633 nm, by axis, ε is −4.3 + 16i across c and 5.3 + 25i along c.", "The absorption of a small sphere of it in water has no strong, clear peak between 0.5 and 5 eV, but rises to 113 μm² per μm³ by 5 eV. The sphere's plasmon needs ε₁ near −3.5 and a small ε₂.", "From 1.48 eV to 2.44 eV, ε₁ is negative for one polarisation and positive for another, and that is the widest of several such stretches. But to count as hyperbolic it has to be larger in size than ε₂ in both, and no such range is 0.05 eV wide. Within that stretch it comes nearest at 1.69 eV, where ε is −8.7 + 26i across c and 9.5 + 29i along c."]}, "run_times": {"this_property": ["r²SCAN single point with independent-particle optics (8 atoms, 900 k-points, 450-point k-mesh for the optics, 156 bands, k·p interpolation between the k-points, spin-polarised): 67 s on 16 vCPUs (AMD EPYC)."]}}